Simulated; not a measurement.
{"material": "amorphous Hf₈₄Zr₁₆ oxide", "nominal_atomic_percent": {"Hf": 28.0, "O": 66.67, "Zr": 5.33}, "how_its_cells_were_made": "The learned potential PET-MAD-S 1.6 cooled 6 melts of about 100 atoms (starting temperature 4200 to 4400 K) at 93 to 97 K/ps, with its pressure corrected to DFT's, to 45% of their starting temperature, and then to 300 K in a few ps. VASP, in r²SCAN+rVV10 without spin, then relaxed each glass's atoms and volume at 0 K. Springs kept the hot anions from pairing. So fast a quench leaves more disorder than a real glass has, and the composition may really crystallise or unmix.", "cell": "Number 3 of 6. One cell's values scatter about the glass's.", "atoms_in_the_cell": {"Hf": 28, "O": 66, "Zr": 5}, "structure": {"method": "A learned potential's quench, last relaxed in r²SCAN+rVV10 by our DFT code.", "cubic_cell_side_angstrom": 10.747, "positions_angstrom": {"Hf": [[9.75, 5.07, 2.5], [2.09, 9.76, 7.94], [7.11, 9.98, 5.68], [8.59, 5.44, 5.63], [4.13, 3.72, 3.93], [6.78, 4.13, 2.27], [5.26, 4.34, 9.42], [1.44, 1.23, 5.72], [9.75, 10.54, 8.48], [4.86, 9.08, 2.47], [2.47, 10.04, 0.4], [10.02, 8.84, 5.66], [4.69, 1.75, 1.18], [8.15, 9.7, 0.49], [5.46, 7.02, 7.4], [10.73, 7.75, 0.25], [1.17, 4.92, 4.55], [6.4, 7.07, 4.28], [9.76, 3.37, 7.77], [2.33, 6.89, 2.24], [1.37, 2.23, 1.92], [0.04, 9.97, 2.89], [6.34, 2.4, 6.52], [0.39, 6.36, 7.5], [8.56, 5.76, 9.78], [2.85, 8.16, 5.48], [7.54, 1.91, 10.04], [6.08, 7.16, 0.31]], "O": [[5.6, 2.53, 2.89], [0.63, 3.91, 2.65], [0.38, 10.66, 6.89], [5.64, 0.95, 10.27], [3.96, 10.73, 1.89], [9.33, 10.48, 4.36], [8.07, 5.82, 3.59], [6.4, 2.93, 8.43], [2.87, 1.44, 0.31], [7.91, 7.71, 10.44], [8.52, 3.26, 2.72], [7.64, 10.5, 9.33], [6.78, 6.07, 6.12], [4.72, 7.3, 5.47], [2.95, 5.32, 3.4], [5.75, 7.21, 2.36], [3.46, 3.4, 9.18], [9.93, 4.29, 4.55], [0.53, 2.65, 0.26], [4.72, 3.23, 5.85], [0.5, 1.32, 3.75], [6.62, 5.89, 8.99], [3.59, 10.32, 9.27], [10.07, 6.79, 5.73], [8.63, 3.74, 9.72], [10.24, 6.89, 9.22], [4.4, 5.29, 7.77], [1.72, 8.59, 9.78], [8.23, 0.94, 0.87], [5.9, 0.52, 7.1], [7.22, 5.46, 0.82], [0.88, 9.0, 4.43], [9.17, 5.33, 7.67], [2.06, 5.82, 8.46], [9.89, 9.43, 10.12], [6.26, 8.86, 7.19], [0.99, 0.26, 1.47], [5.66, 5.0, 3.7], [2.73, 10.26, 6.01], [0.75, 8.33, 7.15], [2.03, 6.37, 5.74], [0.51, 6.39, 3.12], [6.03, 3.25, 0.41], [1.03, 0.25, 9.29], [5.14, 8.0, 9.36], [9.45, 8.89, 1.84], [6.22, 9.26, 0.9], [8.13, 3.43, 6.12], [5.9, 9.32, 4.16], [3.66, 8.23, 0.87], [0.69, 4.52, 6.55], [3.25, 2.85, 2.29], [1.26, 8.65, 1.68], [0.71, 3.63, 8.68], [8.74, 9.73, 6.97], [3.39, 8.09, 7.56], [1.72, 6.42, 0.4], [2.3, 3.23, 5.01], [3.29, 8.24, 3.49], [10.36, 2.13, 6.12], [2.25, 2.0, 7.36], [8.03, 8.21, 4.98], [7.39, 1.24, 5.11], [9.77, 6.01, 0.77], [9.07, 1.63, 8.55], [4.48, 5.77, 10.69]], "Zr": [[5.6, 10.11, 8.82], [1.75, 2.16, 9.52], [2.66, 4.11, 7.35], [9.18, 2.07, 4.5], [3.12, 7.04, 9.69]]}}, "density": {"method": "The volume that VASP's r²SCAN+rVV10 gave after the learned potential's quench.", "known_error": "It was 4% from the measured density (root mean square) in 45 oxide glasses and dense films.", "g_per_cm3": 8.71}, "thermal_conductivity": {"method": "Calculated by the harmonic theory of Allen and Feldman, in r²SCAN+rVV10 without spin, by our plane-wave PAW DFT code. That relaxed the cell's atoms again at its volume, to 0.003 eV/Å, and found its force constants by perturbation theory, at 500 eV and Γ. They were interpolated to 4×4×4 wavevectors, with the long-ranged forces of the Born charges. A mode's diffusivity sums its couplings to the others by the heat flux, and we gave that sum's delta function a Gaussian's standard deviation of 1.1 meV, which is four spacings of the lower half of the modes. The modes have Bose–Einstein statistics, and the structure is frozen at every temperature. Anharmonicity, the long free paths of sound waves, any electrons' heat and a film's interfaces are left out.", "known_error": "It usually reads low, and it failed its check on films. For about 55 bulk oxide glasses at room temperature, it gave a median 0.8 of the measured value, and 0.65 to 1.1 for eight in ten. About a quarter of those were measured as diffusivities, which we multiplied by our own heat capacities. For 19 oxide and nitride films the median was 0.8 too, but that range was 0.5 to 1.6, and it predicted the changes between one laboratory's films no better than assuming none. In–Zn and In–Ga–Zn oxides read 0.45 to 0.75, and no oxide of Hf or Zr could be checked. Other temperatures are nearly unchecked, and the cold values can be much lower still, as Si₃N₄'s was at 100 K.", "cautions": ["Some of these results are doubtful; see the notes after them."], "at_300_k_w_per_m_k": 0.874, "along_x_y_and_z_at_300_k_w_per_m_k": [0.842, 0.903, 0.879], "by_temperature_w_per_m_k": {"100 K": 0.439, "150 K": 0.6, "200 K": 0.721, "250 K": 0.81, "300 K": 0.874, "400 K": 0.955, "500 K": 1.0, "600 K": 1.03}, "notes_on_the_results": {"cautions": ["In this cell, some interpolated modes away from Γ are imaginary, and are left out."]}}, "dielectric_response": {"method": "Perturbation theory in r²SCAN+rVV10 by our DFT code, on a shifted 2×2×2 mesh, with the ions' part from the harmonic modes at Γ. One soft mode can dominate that part in a cell.", "known_error": "These weren't themselves checked against measurements. In 356 oxide cells both constants were a median 2% above those of a method in VASP, whose static constant erred by about 25% against measured oxides. That one was 1.6 to 1.8 times too high for five of nine films with much La or Zr, and only 0.4 to 0.6 of the four highest measured constants, those of Nb₂O₅, SrTa₂O₆, LaLuO₃ and a bismuth borate.", "electronic_dielectric_constant": 4.38, "static_dielectric_constant": 24.6, "mean_born_charges_e": {"Hf": 4.96, "O": -2.49, "Zr": 5.11}}, "run_times": ["r²SCAN+rVV10 relaxation, perturbation theory with a field and Allen–Feldman sums in our DFT code (99 atoms): 983 s on 16 vCPUs (AMD EPYC)."]}